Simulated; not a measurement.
{"formula": "HfCuAl2", "space_group": "P4/mmm", "property": "relaxed structure and formation energy", "method": {"name": "r²SCAN", "program": "dft", "known_error": "On alloys and other crystals with few anions or none in our tests, it missed measured formation enthalpies by 0.05 eV per atom and volumes by 1.5% on average. Its competing phases and elements may have used any of our builds. Put on one zero, their energies agreed within 0.13 meV per atom in nine of ten, but about one magnetic run in fifty ended in another state."}, "notes": ["A learned potential took the relaxation's first steps, and DFT finished it. No distortion of lower symmetry was looked for, except any that an order of spins or orbitals brings, so the crystal may be unstable against one.", "The values with spin–orbit coupling rest on a further run, with no atom moved. All the others leave it out.", "The hull is built from a list of measured and predicted phases of these elements, in the same method. Most of those were relaxed by a learned potential and then loosely by DFT, which in a few left the potential's cell as it was.", "In our tests the cohesive energies of 22 transition metals missed by 0.4 eV per atom on average, and a compound carries its elements' errors in proportion.", "The states at the Fermi level are averaged over about 0.1 eV.", "The formation energy is relative to hcp Hf, fcc Cu and fcc Al.", "Our list of phases has no other structure of this formula, so none was compared."], "values": {"formation_energy_eV_per_atom": -0.388, "energy_above_hull_meV_per_atom": 62, "cohesive_energy_eV_per_atom": 4.75, "band_gap_eV": 0.0, "states_at_fermi_level_per_eV_per_atom": 0.32, "unenhanced_sommerfeld_coefficient_mJ_per_K2_per_mol_of_atoms": 0.76, "density_g_per_cm3": 7.76, "volume_Å3_per_atom": 15.83, "magnetic_order": "none", "formation_energy_with_spin_orbit_eV_per_atom": -0.388, "band_gap_with_spin_orbit_eV": 0.0, "states_at_fermi_level_with_spin_orbit_per_eV_per_atom": 0.32, "dimensions_of_bonding": 3, "is_polar": false, "nearest_neighbours_Å": {"Cu–Al": 2.81, "Hf–Al": 2.81}, "neighbours": {"Hf": "8 Al at 2.81 Å and 4 Cu at 2.83 Å [cuboctahedron]", "Cu": "8 Al at 2.81 Å and 4 Hf at 2.83 Å [cuboctahedron]", "Al": "4 Hf at 2.81 Å, 4 Cu at 2.81 Å and 4 Al at 2.83 Å [cuboctahedron]"}, "shortest_distances_of_other_pairs_Å": {"Hf–Hf": 3.95, "Cu–Cu": 3.95}, "lowest_mixture_of_other_formulas": [{"formula": "Hf2CuAl3", "space_group": "R-3m", "share_of_atoms": 0.6, "formation_energy_eV_per_atom": -0.502, "structure_is_from": "the Materials Project"}, {"formula": "HfCu6Al6", "space_group": "Immm", "share_of_atoms": 0.325, "formation_energy_eV_per_atom": -0.34, "structure_is_from": "Alexandria"}, {"formula": "HfAl2", "space_group": "P6_3/mmc", "share_of_atoms": 0.075, "formation_energy_eV_per_atom": -0.512, "structure_is_from": "the Materials Project"}], "energy_above_that_mixture_meV_per_atom": 62}, "structure": {"cell": {"a": 4.005, "c": 3.948}, "sites": [["Hf", "1a", 0, 0, 0], ["Cu", "1c", 0.5, 0.5, 0], ["Al", "2e", 0, 0.5, 0.5]], "relaxed_in": "r²SCAN", "before_relaxation": {"source": "a calculated one from the Alexandria database", "space_group": "P4/mmm", "cell": {"a": 4.028, "c": 3.99}, "sites": [["Hf", "1a", 0, 0, 0], ["Cu", "1c", 0.5, 0.5, 0], ["Al", "2e", 0, 0.5, 0.5]]}}, "notes_on_the_results": {"notes": ["No lower state came from starting with parallel or opposed spins."]}, "run_times": {"relaxation_and_ground_state": ["The learned potential PET-MAD, first guess at the structure, which DFT may not use (4 atoms): 13 s on 4 vCPUs (Intel Xeon).", "r²SCAN single point, 13 runs: from 6 s (4 atoms, 588 k-points, light settings) to 30 s (8 atoms, 320 k-points, spin-polarised, light settings) on 4 vCPUs (Intel Xeon), summing to 2.7 min.", "r²SCAN relaxation (4 atoms, 588 k-points, 5 steps): 11 s on 4 vCPUs (Intel Xeon).", "r²SCAN relaxation (4 atoms, 3,380 k-points, 4 steps): 9 s on 16 vCPUs (AMD EPYC).", "r²SCAN single point with band energies (4 atoms, 686 k-points, bands at 307 k-points): 21 s on 4 vCPUs (Intel Xeon).", "r²SCAN single point with density of states (4 atoms, 2,000 k-points): 15 s on 4 vCPUs (Intel Xeon).", "r²SCAN+SOC single point with density of states (4 atoms, 2,000 k-points): 10 s on 16 vCPUs (AMD EPYC).", "Together these used 20 vCPU-minutes."]}}